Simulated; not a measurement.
{"formula": "Zn2As2O7", "space_group": "C2/c", "property": "effective masses", "method": {"name": "r²SCAN without spin–orbit coupling or phonons, as the bare bands' conductivity masses, averaged over each edge's carriers at 300 K", "program": "The DFT code and BoltzTraP2 26.3.1", "known_error": "In our tests against HSE06 with spin–orbit coupling, r²SCAN's mean masses were 8% off for the electrons of 12 semiconductors and 13% off for the holes of nine, which were mostly too light."}, "notes": ["A carrier's mass is the harmonic mean over directions.", "The distance to the next band is the least at one k-point, among the states within 0.1 eV of the edge.", "The remaining notes are on the crystal's structure and ground state.", "A crystal with this formula and space group has been made, but this one began from another, predicted structure, and needn't have the same arrangement of atoms.", "The gap in r²SCAN is typically 20 to 30% too narrow, by our tests."], "structure": {"cell": {"a": 7.063, "b": 8.388, "c": 9.681, "beta": 108.44}, "sites": [["Zn", "8f", 0.0351, 0.1848, 0.4834], ["As", "8f", 0.2084, 0.4969, 0.7042], ["O", "4e", 0, 0.565, 0.25], ["O", "8f", 0.1059, 0.0125, 0.6365], ["O", "8f", 0.172, 0.3409, 0.1022], ["O", "8f", 0.2472, 0.3353, 0.6136]], "relaxed_in": "r²SCAN", "starting_structure": "a calculated one from the Alexandria database"}, "values": {"electron_mass_mₑ": 0.35, "electron_masses_by_direction_mₑ": {"at 7° from [101]": 0.33, "across that direction": 0.35}, "electron_density_of_states_mass_mₑ": 0.34, "effective_density_of_conduction_states_at_300_K_per_cm3": 5e+18, "conduction_bottom_at": "Γ", "distance_to_the_next_conduction_band_eV": 1.94, "hole_mass_mₑ": 1.5, "hole_masses_by_direction_mₑ": {"along b": 0.88, "at 15° from [101]": 1.4, "at 4° from [10−1]": 8.0}, "hole_density_of_states_mass_mₑ": 2.1, "effective_density_of_valence_states_at_300_K_per_cm3": 7.5e+19, "valence_top_at": "Γ", "distance_to_the_next_valence_band_eV": 0.21}, "ground_state": {"method": "r²SCAN", "program": "dft", "energy_above_hull_meV_per_atom": 1, "magnetic_order": "none"}, "run_times": {"this_property": ["r²SCAN single point with band energies, 6 runs (22 atoms, 45 k-points): from 10 s (bands at 56 k-points) to 32 s (bands at 320 k-points) on 16 vCPUs (AMD EPYC), summing to 2.1 min.", "BoltzTraP2, band interpolation and Boltzmann transport (22 atoms, 4 bands, 572 irreducible k-points): 21 s on 4 vCPUs (AMD EPYC).", "Together these used 36 vCPU-minutes."]}}